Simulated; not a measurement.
{"formula": "Cu2AlBS4", "space_group": "I-4", "property": "point defect", "of": {"defect": "B on Al's site"}, "method": {"name": "HSE06 supercell at one k-point, with the atoms held where r²SCAN left them after a search in PBEsol, and corrected for its size", "program": "VASP 6.6.1, with our DFT code for the band gap and the permittivities, and pydefect 0.10.1 for the correction", "known_error": "This sort of defect wasn't checked systematically, but donors' levels deeper than 0.1 eV were 0.3 eV from measured ones on average, and anion vacancies' 0.5 eV."}, "notes": ["An electron that might trap itself beside it wasn't sought. Only the nearest neighbours are listed, so longer bonds may be left out.", "The remaining notes are on the crystal's structure and ground state.", "r²SCAN puts Cu's and Ag's filled d levels too high, so such a compound's gap is typically 0.6 to 1.1 eV too narrow, and can close."], "caution": "Some of these results are doubtful; see the notes after them.", "values": {"host_band_gap_eV": 3.0, "stable_charges": [0], "transition_levels": []}, "structure": {"cell": {"a": 5.122, "c": 9.85}, "sites": [["Cu", "2a", 0, 0, 0], ["Cu", "2c", 0, 0.5, 0.25], ["Al", "2b", 0, 0, 0.5], ["B", "2d", 0, 0.5, 0.75], ["S", "8g", 0.2192, 0.2794, 0.6362]], "relaxed_in": "r²SCAN", "starting_structure": "a calculated one, made by putting other elements into a structure from the Materials Project or the Crystallography Open Database and relaxing it with the learned potential PET-OMat"}, "ground_state": {"method": "r²SCAN", "program": "our DFT code", "energy_above_hull_meV_per_atom": 12, "magnetic_order": "none"}, "notes_on_the_results": {"notes": ["Charges from +2 to −2 were calculated, in a supercell of 48 atoms whose images lie 9.5 Å apart. There, at one mean-value k-point, away from Γ, VASP relaxed 16 defect structures with PBEsol, and then, with r²SCAN, the best at each charge that the defect held. A relaxation stops, often at its first step in the second functional, once it is predicted to gain under 4 meV more in the first or 8 meV in the second, and that gain is counted. One that runs out of steps may have up to 50 meV left. The size correction (after Kumagai and Oba) uses a static permittivity of 8.5.", "VASP then ran HSE06 on three of the defect's structures and on the perfect cell, with the atoms held. Those are the states that were stable in r²SCAN or might become so, and the hybrid hasn't tested any other charge. The valence-band top is the perfect cell's highest level, moved by r²SCAN's step from its k-point to the true top, and the gap of 3.0 eV is HSE06's by our DFT code.", "The defect is neutral at every Fermi level, with no level found in the gap. No positive state was found to be stable in the gap. No negative state was found to be stable in the gap (though the crossing (0/−1) lies only 0.30 eV inside the conduction band).", "Counting from the valence-band top, the study from r²SCAN's energies, in the same gap, has no level in the gap.", "At a charge of 0, it has 4 S at 2.00 Å, where Al had 4 S at 2.26 Å.", "HSE06 often makes so wide a gap too narrow, by a few tenths of an eV or, in the widest, by over 2 eV, so levels may lie further from one edge or both than is given, and one just inside the true gap may be missed."]}, "run_times": {"this_property": ["Our DFT code, r²SCAN single point (8 atoms, 75 k-points): 6 s on 4 vCPUs (AMD EPYC).", "Our DFT code, HSE06 single point with band energies (8 atoms, 75 k-points, bands at 4 k-points): 32 s on 16 vCPUs (AMD EPYC).", "Our DFT code, r²SCAN single point with band energies (8 atoms, 128 k-points, bands at 4 k-points): 6 s on 4 vCPUs (AMD EPYC).", "Our DFT code, r²SCAN DFPT Γ-point phonons, permittivity and Born charges with their ground state (8 atoms, 128 k-points, further k-points of its own for the field's response): 17 s on 16 vCPUs (AMD EPYC).", "pydefect, finite-size charge corrections, 16 runs: 2 to 3 s each on 4 vCPUs (AMD EPYC), summing to 35 s.", "Its runs, timed or not, include those on the perfect crystal, and the semilocal search for the defect's structures."]}}